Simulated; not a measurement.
{"formula": "V5MoFe2", "space_group": "I4/mmm", "property": "surface energy and work function", "of": {"face": "(0 0 1)", "terminations": ["VMoFe2, with 4 V at 1.50 Å beneath it as cut", "4 V, with VMoFe2 at 1.50 Å beneath it as cut"]}, "method": {"name": "r²SCAN on a slab", "program": "dft", "known_error": "In our r²SCAN tests on four faces of Fe and Ni, work functions were 0.25 to 1.0 eV too low, and Fe's mean surface energy matched measurement; other magnets' are untested."}, "notes": ["The slab was started in the crystal's magnetic order, and no other was tried at the face.", "The surface stress is rough: in our test on one face of a metal, it went from 0.8 to 1.9 N/m with the mesh and the thickness.", "The moments are sizes, for each element's outermost atoms, however deep those lie. Each is within a sphere whose radius is about 0.4 of its atom's shortest bond, so a change in that bond at the face changes the value by that alone.", "The slab's two sides differ, so its energy and stress are their means, and any pair of numbers is in the order of the terminations.", "The slab is bare and stoichiometric. A learned potential (PET-OMat) chose its cut and starting positions, from which r²SCAN relaxed it, with its middle held. A reconstruction may have been missed, and no other thickness was tried.", "The remaining notes are on the crystal's structure and ground state.", "r²SCAN puts the magnetic metals Cr, Fe and Co too low in energy beside many of their compounds, so one that has been made can seem unstable, most of all where that element is among its competing phases.", "r²SCAN can give a metal moments that are too large, or that the real one lacks, and can choose the wrong order."], "values": {"mean_surface_energy_J_per_m2": 2.78, "work_function_eV": [3.42, 3.62], "mean_tensile_surface_stress_averaged_over_directions_N_per_m": 1.1, "outer_atoms_move_out_from_slab_middle_A": [{"V": 0.05, "Mo": -0.06, "Fe": -0.14}, {"V": -0.06}], "moment_within_spheres_of_topmost_atoms_μB": [{"V": 2.14, "Mo": 0.99, "Fe": 2.93}, {"V": 1.99, "Mo": 0.63, "Fe": 2.19}], "their_moment_within_spheres_in_the_crystal_μB": [{"V": 0.89, "Mo": 0.43, "Fe": 2.2}, {"V": 0.98, "Mo": 0.43, "Fe": 2.2}]}, "structure": {"cell": {"a": 5.921, "c": 5.99}, "sites": [["V", "2a", 0, 0, 0], ["V", "8f", 0.25, 0.25, 0.25], ["Mo", "2b", 0, 0, 0.5], ["Fe", "4c", 0, 0.5, 0]], "relaxed_in": "r²SCAN", "starting_structure": "a calculated one from the Alexandria database", "slab": {"atoms": 32, "thickness_A": 12.0, "surface_cell": {"a": 5.92, "b": 5.92, "gamma": 90.0}}}, "ground_state": {"method": "r²SCAN", "program": "dft", "energy_above_hull_meV_per_atom": 24, "magnetic_order": "ferrimagnetic"}, "notes_on_the_results": {"notes": ["The cut breaks 22.8 V–Fe (2.57 Å), 22.8 V–V (2.57 to 3.00 Å), 17.1 V–Mo (2.57 to 3.00 Å) and 5.7 Fe–Fe (3.00 Å) bonds per nm², for the two new faces together."]}, "run_times": {"this_property": ["The learned potential PET-OMat, first guess at the structure, which DFT may not use (8 atoms): 9 s on 4 vCPUs (AMD EPYC).", "The learned potential PET-OMat, screening and relaxations of candidate slabs, 3 runs (at most 96 atoms): from 19 s (1 face) to 78 s (12 faces) on 16 vCPUs, summing to 2.0 min.", "r²SCAN relaxation in a fixed cell, 3 runs (49 k-points, spin-polarised, cell with vacuum, 5 steps): from 98 s to 3.2 min (both of those: 24 atoms) on 16 vCPUs (Intel Xeon), summing to 6.6 min.", "r²SCAN single point, 6 runs (spin-polarised): from 51 s (8 atoms, 1,936 k-points) to 2.4 min (24 atoms, 121 k-points, cell with vacuum) on 16 vCPUs, summing to 7.0 min.", "Together these used 4.2 vCPU-hours.", "These runs were for 3 cuts of its faces together."]}}